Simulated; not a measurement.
{"formula": "SrNiO3", "space_group": "P6_3/mmc", "property": "core-level shift in X-ray photoemission", "of": {"line": "Ni 2p", "reference": "NiAl, in space group 221"}, "method": {"name": "r²SCAN without a U or spin–orbit coupling, with a core electron taken out of one atom in a supercell of 60 atoms, and the valence electrons relaxed (ΔSCF). Our own script subtracts the reference crystal's result", "program": "VASP 6.6.1, with our DFT code and pydefect 0.10.1 for a charged supercell's images", "known_error": "In our tests on 16 lines of oxides with a gap, 11 shifts were 0.4 to 1.5 eV above the measured ones, by 1.1 on average, and the others, which were Ti's and those of the narrow-gap Bi₂O₂Se, were up to 0.8 below them."}, "notes": ["The hole leaves the supercell charged. The screening part includes a correction of +0.41 eV for its periodic images, with the electrons' permittivity of 4.6 to 8.1 that our DFT code gives in r²SCAN.", "Counted from the valence band's top, as the known error's measurements of such crystals are too, a shift tells as much of that top as of the atom's charge. Counted from the Fermi level, as most spectra are, the line would lie higher by up to that top's real distance from the conduction band. The top is r²SCAN's, whose error differs between kinds of state, so a small shift between two crystals with unlike tops may be the functional's.", "A positive shift is a higher binding energy than the reference's. The initial-state part is from the level's depth in the ground state, and the screening part is positive where the hole is screened less well than in the reference. Satellites, vibrations and surfaces are left out.", "The level's depth is from the crystal's own cell, and the screening part from two runs of the supercell with the same settings, with the hole and without. There the hole's atom is a species of its own, and the others may have softer PAW files.", "The reference was calculated at its measured structure.", "The remaining notes are on the crystal's structure and ground state.", "In a compound of low-spin Fe, Co or Ni without moments, the gap in r²SCAN+U can be too wide as well as too narrow."], "caution": "The crystal's structure or ground state is in some doubt; see the notes after the results.", "values": {"binding_energy_from_the_valence_band_top_eV": 854.81, "binding_energy_shift_eV": 2.01, "initial_state_part_eV": 1.09, "screening_part_eV": 0.93, "counted_from": "the valence band's top", "reference_counted_from": "the Fermi level"}, "structure": {"cell": {"a": 5.379, "c": 4.735}, "sites": [["Sr", "2c", "1/3", "2/3", 0.25], ["Ni", "2a", 0, 0, 0], ["O", "6h", 0.8459, 0.6918, 0.25]], "relaxed_in": "r²SCAN+U (U = 2.4 eV on Ni)", "starting_structure": "a calculated one from the Materials Cloud three-dimensional crystals database, as copied in the data set Massive Atomic Diversity"}, "ground_state": {"method": "r²SCAN+U", "program": "our DFT code", "energy_above_hull_meV_per_atom": 17, "magnetic_order": "none"}, "notes_on_the_results": {"notes": ["The remaining notes are on the crystal's structure and ground state.", "The crystal lies 17 meV per atom above another structure of this formula, one from our own calculations in space group Pnma."]}, "run_times": {"this_property": ["Our DFT code, r²SCAN DFPT permittivity and Born charges with their ground state (10 atoms, 6×6×6 k-mesh, 6×6×6 k-mesh for the density and further k-points of its own for the field's response): 9 s on 16 vCPUs (AMD EPYC).", "pydefect, image-charge correction: 2 s on 4 vCPUs (AMD EPYC).", "Its runs, timed or not, include those on its reference."]}}